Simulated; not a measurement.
{"formula": "ErS2", "space_group": "P4/nmm", "property": "electric field gradients and quadrupole couplings", "method": {"name": "r²SCAN", "program": "our DFT code", "known_error": "In our tests on 74 crystals, 83 quadrupole couplings of various elements lay typically 10% from the measured ones, and within 25% four times in five, though small ones can be far off."}, "notes": ["The gradients are for atoms at rest. Vzz is the tensor's principal value of largest size. A coupling is the size of eQVzz/h, for the isotope's tabulated quadrupole moment Q (Stone, IAEA, INDC(NDS)-0833, 2021). A site's number counts its element's sites in the structure's order.", "In our tests on five metals of lanthanides with 4f in the core, each relaxed in both codes, our DFT code's and VASP's gradients at atoms other than the lanthanide and Pt differed by up to a quarter, and small ones and their asymmetries by more.", "Any hyperfine field from the 4f moments of Er is left out.", "The remaining notes are on the crystal's structure and ground state.", "A real form can lie above another if it is made at high pressure or temperature. DFT can also misrank two forms, as r²SCAN puts rutile above anatase, and hcp Co above bcc.", "Er is calculated as trivalent, with its 4f electrons held in the core, so their moment and levels are left out. Its PAW file is pslibrary's, regenerated with an added f projector that was set by agreement with VASP."], "caution": "The crystal's structure or ground state is in some doubt; see the notes after the results.", "values": {"sites": {"Er": {"Vzz_1e21_V_per_m2": null}, "S1": {"Vzz_1e21_V_per_m2": -11.3, "asymmetry": 0.0, "Vzz_axis": "along c", "isotope": "33S", "quadrupole_coupling_size_MHz": 19.0, "highest_NQR_line_MHz": 9.5}, "S2": {"Vzz_1e21_V_per_m2": -3.28, "asymmetry": 0.0, "Vzz_axis": "along c (towards a neighbouring Er)", "isotope": "33S", "quadrupole_coupling_size_MHz": 5.5, "highest_NQR_line_MHz": 2.75}}}, "structure": {"origin_choice": 2, "cell": {"a": 3.825, "c": 7.849}, "sites": [["Er", "2c", 0.25, 0.25, 0.2733], ["S", "2a", 0.75, 0.25, 0], ["S", "2c", 0.25, 0.25, 0.6317]], "relaxed_in": "r²SCAN", "starting_structure": "a calculated one from the Materials Project"}, "ground_state": {"method": "r²SCAN", "program": "our DFT code", "energy_above_hull_meV_per_atom": 94, "magnetic_order_without_4f_moments": "none"}, "notes_on_the_results": {"notes": ["In 10²¹ V/m², Vzz comes out as −2.3 (asymmetry 0.00) at Er. That isn't given as a value, since the 4f electrons are frozen as a round shell, which leaves out their own gradient.", "By Löwdin's projections, S1's p orbital along the axis of Vzz holds 1.62 electrons, and the two across it 1.36 each on average; S2's p orbital along the axis of Vzz holds 1.63 electrons, and the two across it 1.57 each on average. These counts move charge from anions to cations, so they compare only between sites with like neighbours, and to about 0.03 electron. In our tests such counts followed large changes of a gradient, but not always those of about 10%.", "The remaining notes are on the crystal's structure and ground state.", "Another structure of this formula, one from OQMD in space group C2/m, lies 86 meV per atom below the crystal."]}, "run_times": {"this_property": ["Our DFT code, r²SCAN single point with electric field gradients (6 atoms, 3,388 k-points): 8 s on 16 vCPUs (AMD EPYC).", "Our DFT code, r²SCAN single point with electric field gradients (6 atoms, 1,568 k-points): 14 s on 4 vCPUs (AMD EPYC).", "Our DFT code, r²SCAN single point (6 atoms, 810 k-points): 13 s on 4 vCPUs (AMD EPYC).", "Together these used 3.9 vCPU-minutes."]}}